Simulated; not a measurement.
{"series": "A molecule breaks one of a surface atom's bonds (the etchant: HCl; the proton's relay: none; the surface: Ge(100)-(2×1), with one Cl on each dimer atom; the site: 1; the atom's end groups at first: Cl; the kind of bond: one to the solid; the earlier steps' gas: Cl₂)", "what_changes": "the number of earlier steps on that atom, and where an atom has unlike bonds the one that breaks", "about": "These values are gathered from the members' own records, and the series may have further members that aren't given here. A pair of members is compared in the methods that have both. The methods disagree on it if two put it in opposite orders, each by more than any stated margin, and it's otherwise too close to tell if one is within that margin. Signs are counted likewise. A percentage is null where the mean size is within the margin. Agreement between methods doesn't show that they're right.", "quantities": [{"quantity": "the barrier from the lowest earlier minimum on the surface to the saddle, in eV", "methods_and_checks": [{"for": ["0, (*Ge)₂(*GeCl)GeCl, bond to *Ge (a back bond)"], "about": "Plane-wave PAW DFT on slabs in the DFT code, with no zero-point terms. A learned potential proposed the structures, r²SCAN+rVV10 converged them, and any other method is a single point on those. Where 17 saddles from the same search were set against experiments, mostly for small molecules on silicon and metals, r²SCAN+rVV10's energy from the gas was off by 0.38 eV on average (70% of their mean size), and too low in 16. Against seven measured activation energies of eliminations from silanes, halodisilanes and germanes in the gas, r²SCAN+rVV10 with zero-point terms was off by 0.18 eV on average (8%), and missed our mark on the changes between like reactions (0.28 eV off, or about 100% of their mean size). On those molecules ωB97M-V (7%) and CCSD(T) (5%) met our marks. The highest step of one atom's removal didn't predict the measured activation energies of eight whole etches of Si and SiO₂, and missed our mark. Three of those, all by halogens or their atoms, had a stage for which no path to a stable product was found, and the other five were off by 0.8 eV on average (about 80%). RPBE has no dispersion term, so can put a state that dispersion binds, as it does a large adsorbed molecule, far too high. The methods' agreement is therefore also counted without it."}, {"for": ["0, (*Ge)₂(*GeCl)GeCl, bond to *GeCl (a dimer bond)", "1, (*Ge)₂GeCl₂, bond to *Ge (a back bond)", "2, (*Ge)GeCl₃, bond to *Ge (a back bond)"], "about": "Plane-wave PAW DFT on slabs in the DFT code, with no zero-point terms. A learned potential proposed the structures, r²SCAN+rVV10 converged them, and any other method is a single point on those. Where 17 saddles from the same search were set against experiments, mostly for small molecules on silicon and metals, r²SCAN+rVV10's energy from the gas was off by 0.38 eV on average (70% of their mean size), and too low in 16. Against seven measured activation energies of eliminations from silanes, halodisilanes and germanes in the gas, r²SCAN+rVV10 with zero-point terms was off by 0.18 eV on average (8%), and missed our mark on the changes between like reactions (0.28 eV off, or about 100% of their mean size). On those molecules ωB97M-V (7%) and CCSD(T) (5%) met our marks. The highest step of one atom's removal didn't predict the measured activation energies of eight whole etches of Si and SiO₂, and missed our mark. Three of those, all by halogens or their atoms, had a stage for which no path to a stable product was found, and the other five were off by 0.8 eV on average (about 80%). RPBE has no dispersion term, so can put a state that dispersion binds, as it does a large adsorbed molecule, far too high. The methods' agreement is therefore also counted without it. A value “on a cluster” is a hybrid's on the slab, corrected to the named method on a cluster that is cut from it, and so isn't independent of that hybrid's."}]}, {"quantity": "the largest rise on the whole way from the reactants to the products, any desorption included, in eV", "methods_and_checks": [{"for": ["0, (*Ge)₂(*GeCl)GeCl, bond to *Ge (a back bond)"], "about": "Plane-wave PAW DFT on slabs in the DFT code, with no zero-point terms. A learned potential proposed the structures, r²SCAN+rVV10 converged them, and any other method is a single point on those. Where 17 saddles from the same search were set against experiments, mostly for small molecules on silicon and metals, r²SCAN+rVV10's energy from the gas was off by 0.38 eV on average (70% of their mean size), and too low in 16. Against seven measured activation energies of eliminations from silanes, halodisilanes and germanes in the gas, r²SCAN+rVV10 with zero-point terms was off by 0.18 eV on average (8%), and missed our mark on the changes between like reactions (0.28 eV off, or about 100% of their mean size). On those molecules ωB97M-V (7%) and CCSD(T) (5%) met our marks. The highest step of one atom's removal didn't predict the measured activation energies of eight whole etches of Si and SiO₂, and missed our mark. Three of those, all by halogens or their atoms, had a stage for which no path to a stable product was found, and the other five were off by 0.8 eV on average (about 80%). RPBE has no dispersion term, so can put a state that dispersion binds, as it does a large adsorbed molecule, far too high. The methods' agreement is therefore also counted without it."}, {"for": ["0, (*Ge)₂(*GeCl)GeCl, bond to *GeCl (a dimer bond)", "1, (*Ge)₂GeCl₂, bond to *Ge (a back bond)", "2, (*Ge)GeCl₃, bond to *Ge (a back bond)"], "about": "Plane-wave PAW DFT on slabs in the DFT code, with no zero-point terms. A learned potential proposed the structures, r²SCAN+rVV10 converged them, and any other method is a single point on those. Where 17 saddles from the same search were set against experiments, mostly for small molecules on silicon and metals, r²SCAN+rVV10's energy from the gas was off by 0.38 eV on average (70% of their mean size), and too low in 16. Against seven measured activation energies of eliminations from silanes, halodisilanes and germanes in the gas, r²SCAN+rVV10 with zero-point terms was off by 0.18 eV on average (8%), and missed our mark on the changes between like reactions (0.28 eV off, or about 100% of their mean size). On those molecules ωB97M-V (7%) and CCSD(T) (5%) met our marks. The highest step of one atom's removal didn't predict the measured activation energies of eight whole etches of Si and SiO₂, and missed our mark. Three of those, all by halogens or their atoms, had a stage for which no path to a stable product was found, and the other five were off by 0.8 eV on average (about 80%). RPBE has no dispersion term, so can put a state that dispersion binds, as it does a large adsorbed molecule, far too high. The methods' agreement is therefore also counted without it. A value “on a cluster” is a hybrid's on the slab, corrected to the named method on a cluster that is cut from it, and so isn't independent of that hybrid's."}]}, {"quantity": "the saddle's energy from the gas, in eV", "methods_and_checks": [{"for": ["0, (*Ge)₂(*GeCl)GeCl, bond to *Ge (a back bond)"], "about": "Plane-wave PAW DFT on slabs in the DFT code, with no zero-point terms. A learned potential proposed the structures, r²SCAN+rVV10 converged them, and any other method is a single point on those. Where 17 saddles from the same search were set against experiments, mostly for small molecules on silicon and metals, r²SCAN+rVV10's energy from the gas was off by 0.38 eV on average (70% of their mean size), and too low in 16. Against seven measured activation energies of eliminations from silanes, halodisilanes and germanes in the gas, r²SCAN+rVV10 with zero-point terms was off by 0.18 eV on average (8%), and missed our mark on the changes between like reactions (0.28 eV off, or about 100% of their mean size). On those molecules ωB97M-V (7%) and CCSD(T) (5%) met our marks. The highest step of one atom's removal didn't predict the measured activation energies of eight whole etches of Si and SiO₂, and missed our mark. Three of those, all by halogens or their atoms, had a stage for which no path to a stable product was found, and the other five were off by 0.8 eV on average (about 80%). RPBE has no dispersion term, so can put a state that dispersion binds, as it does a large adsorbed molecule, far too high. The methods' agreement is therefore also counted without it."}, {"for": ["0, (*Ge)₂(*GeCl)GeCl, bond to *GeCl (a dimer bond)", "1, (*Ge)₂GeCl₂, bond to *Ge (a back bond)", "2, (*Ge)GeCl₃, bond to *Ge (a back bond)"], "about": "Plane-wave PAW DFT on slabs in the DFT code, with no zero-point terms. A learned potential proposed the structures, r²SCAN+rVV10 converged them, and any other method is a single point on those. Where 17 saddles from the same search were set against experiments, mostly for small molecules on silicon and metals, r²SCAN+rVV10's energy from the gas was off by 0.38 eV on average (70% of their mean size), and too low in 16. Against seven measured activation energies of eliminations from silanes, halodisilanes and germanes in the gas, r²SCAN+rVV10 with zero-point terms was off by 0.18 eV on average (8%), and missed our mark on the changes between like reactions (0.28 eV off, or about 100% of their mean size). On those molecules ωB97M-V (7%) and CCSD(T) (5%) met our marks. The highest step of one atom's removal didn't predict the measured activation energies of eight whole etches of Si and SiO₂, and missed our mark. Three of those, all by halogens or their atoms, had a stage for which no path to a stable product was found, and the other five were off by 0.8 eV on average (about 80%). RPBE has no dispersion term, so can put a state that dispersion binds, as it does a large adsorbed molecule, far too high. The methods' agreement is therefore also counted without it. A value “on a cluster” is a hybrid's on the slab, corrected to the named method on a cluster that is cut from it, and so isn't independent of that hybrid's."}]}, {"quantity": "the adsorption energy, in eV", "methods_and_checks": [{"for": ["0, (*Ge)₂(*GeCl)GeCl, bond to *Ge (a back bond)"], "about": "Plane-wave PAW DFT on slabs in the DFT code, with no zero-point terms. A learned potential proposed the structures, r²SCAN+rVV10 converged them, and any other method is a single point on those. Where 17 saddles from the same search were set against experiments, mostly for small molecules on silicon and metals, r²SCAN+rVV10's energy from the gas was off by 0.38 eV on average (70% of their mean size), and too low in 16. Against seven measured activation energies of eliminations from silanes, halodisilanes and germanes in the gas, r²SCAN+rVV10 with zero-point terms was off by 0.18 eV on average (8%), and missed our mark on the changes between like reactions (0.28 eV off, or about 100% of their mean size). On those molecules ωB97M-V (7%) and CCSD(T) (5%) met our marks. The highest step of one atom's removal didn't predict the measured activation energies of eight whole etches of Si and SiO₂, and missed our mark. Three of those, all by halogens or their atoms, had a stage for which no path to a stable product was found, and the other five were off by 0.8 eV on average (about 80%). RPBE has no dispersion term, so can put a state that dispersion binds, as it does a large adsorbed molecule, far too high. The methods' agreement is therefore also counted without it."}, {"for": ["0, (*Ge)₂(*GeCl)GeCl, bond to *GeCl (a dimer bond)", "1, (*Ge)₂GeCl₂, bond to *Ge (a back bond)", "2, (*Ge)GeCl₃, bond to *Ge (a back bond)"], "about": "Plane-wave PAW DFT on slabs in the DFT code, with no zero-point terms. A learned potential proposed the structures, r²SCAN+rVV10 converged them, and any other method is a single point on those. Where 17 saddles from the same search were set against experiments, mostly for small molecules on silicon and metals, r²SCAN+rVV10's energy from the gas was off by 0.38 eV on average (70% of their mean size), and too low in 16. Against seven measured activation energies of eliminations from silanes, halodisilanes and germanes in the gas, r²SCAN+rVV10 with zero-point terms was off by 0.18 eV on average (8%), and missed our mark on the changes between like reactions (0.28 eV off, or about 100% of their mean size). On those molecules ωB97M-V (7%) and CCSD(T) (5%) met our marks. The highest step of one atom's removal didn't predict the measured activation energies of eight whole etches of Si and SiO₂, and missed our mark. Three of those, all by halogens or their atoms, had a stage for which no path to a stable product was found, and the other five were off by 0.8 eV on average (about 80%). RPBE has no dispersion term, so can put a state that dispersion binds, as it does a large adsorbed molecule, far too high. The methods' agreement is therefore also counted without it. A value “on a cluster” is a hybrid's on the slab, corrected to the named method on a cluster that is cut from it, and so isn't independent of that hybrid's."}], "members": [{"member": "0, (*Ge)₂(*GeCl)GeCl, bond to *Ge (a back bond)", "r²SCAN+rVV10": -0.16, "HSE06-D3(BJ)": -0.17, "rev-vdW-DF2": -0.14, "RPBE": 0.07, "ωB97M-V": -0.15}, {"member": "0, (*Ge)₂(*GeCl)GeCl, bond to *GeCl (a dimer bond)", "r²SCAN+rVV10": -0.15, "HSE06-D3(BJ)": -0.17, "rev-vdW-DF2": -0.13, "RPBE": 0.05, "ωB97M-V on a cluster": -0.15}, {"member": "1, (*Ge)₂GeCl₂, bond to *Ge (a back bond)", "note": "Its own record lists a doubt. Its layer is crowded, and the value includes that strain or its relief.", "r²SCAN+rVV10": -0.15, "HSE06-D3(BJ)": -0.17, "rev-vdW-DF2": -0.14, "RPBE": 0.07, "ωB97M-V on a cluster": -0.15}, {"member": "2, (*Ge)GeCl₃, bond to *Ge (a back bond)", "note": "Its own record lists a doubt. Earlier steps left its group in a pit, and the value includes the relief of any strain there. Its layer is crowded, and the value includes that strain or its relief.", "r²SCAN+rVV10": -0.21, "HSE06-D3(BJ)": -0.22, "rev-vdW-DF2": -0.2, "RPBE": 0.04, "ωB97M-V on a cluster": -0.19}], "agreement": {"margin": 0.03, "all methods but RPBE and ωB97M-V on a cluster": {"on_each_member's_sign": {"agree": 4, "disagree": 0}, "on_each_pair's_order": {"agree": 3, "disagree": 0, "too_close_to_tell": 3}}, "all methods": {"on_each_member's_sign": {"agree": 0, "disagree": 4}, "on_each_pair's_order": {"agree": 0, "disagree": 0, "too_close_to_tell": 6}}, "HSE06-D3(BJ) against r²SCAN+rVV10": {"on_each_member's_sign": {"agree": 4, "disagree": 0}, "on_each_pair's_order": {"agree": 3, "disagree": 0, "too_close_to_tell": 3}, "mean_difference": -0.015, "mean_absolute_difference_as_percent_of_the_mean_size": 9.0, "mean_absolute_difference_in_changes_between_members_as_percent_of_their_mean_size": 21.1}, "rev-vdW-DF2 against r²SCAN+rVV10": {"on_each_member's_sign": {"agree": 4, "disagree": 0}, "on_each_pair's_order": {"agree": 3, "disagree": 0, "too_close_to_tell": 3}, "mean_difference": 0.015, "mean_absolute_difference_as_percent_of_the_mean_size": 9.0, "mean_absolute_difference_in_changes_between_members_as_percent_of_their_mean_size": 21.1}, "RPBE against r²SCAN+rVV10": {"on_each_member's_sign": {"agree": 0, "disagree": 4}, "on_each_pair's_order": {"agree": 0, "disagree": 0, "too_close_to_tell": 6}, "mean_difference": 0.225, "mean_absolute_difference_as_percent_of_the_mean_size": 134.3, "mean_absolute_difference_in_changes_between_members_as_percent_of_their_mean_size": 84.2}, "ωB97M-V on a cluster against r²SCAN+rVV10": {"on_each_member's_sign": {"agree": 3, "disagree": 0}, "on_each_pair's_order": {"agree": 2, "disagree": 0, "too_close_to_tell": 1}, "mean_difference": 0.00667, "mean_absolute_difference_as_percent_of_the_mean_size": 3.9, "mean_absolute_difference_in_changes_between_members_as_percent_of_their_mean_size": 33.3}}}, {"quantity": "the reaction energy, in eV", "methods_and_checks": [{"for": ["0, (*Ge)₂(*GeCl)GeCl, bond to *Ge (a back bond)"], "about": "Plane-wave PAW DFT on slabs in the DFT code, with no zero-point terms. A learned potential proposed the structures, r²SCAN+rVV10 converged them, and any other method is a single point on those. Where 17 saddles from the same search were set against experiments, mostly for small molecules on silicon and metals, r²SCAN+rVV10's energy from the gas was off by 0.38 eV on average (70% of their mean size), and too low in 16. Against seven measured activation energies of eliminations from silanes, halodisilanes and germanes in the gas, r²SCAN+rVV10 with zero-point terms was off by 0.18 eV on average (8%), and missed our mark on the changes between like reactions (0.28 eV off, or about 100% of their mean size). On those molecules ωB97M-V (7%) and CCSD(T) (5%) met our marks. The highest step of one atom's removal didn't predict the measured activation energies of eight whole etches of Si and SiO₂, and missed our mark. Three of those, all by halogens or their atoms, had a stage for which no path to a stable product was found, and the other five were off by 0.8 eV on average (about 80%). RPBE has no dispersion term, so can put a state that dispersion binds, as it does a large adsorbed molecule, far too high. The methods' agreement is therefore also counted without it."}, {"for": ["0, (*Ge)₂(*GeCl)GeCl, bond to *GeCl (a dimer bond)", "1, (*Ge)₂GeCl₂, bond to *Ge (a back bond)", "2, (*Ge)GeCl₃, bond to *Ge (a back bond)"], "about": "Plane-wave PAW DFT on slabs in the DFT code, with no zero-point terms. A learned potential proposed the structures, r²SCAN+rVV10 converged them, and any other method is a single point on those. Where 17 saddles from the same search were set against experiments, mostly for small molecules on silicon and metals, r²SCAN+rVV10's energy from the gas was off by 0.38 eV on average (70% of their mean size), and too low in 16. Against seven measured activation energies of eliminations from silanes, halodisilanes and germanes in the gas, r²SCAN+rVV10 with zero-point terms was off by 0.18 eV on average (8%), and missed our mark on the changes between like reactions (0.28 eV off, or about 100% of their mean size). On those molecules ωB97M-V (7%) and CCSD(T) (5%) met our marks. The highest step of one atom's removal didn't predict the measured activation energies of eight whole etches of Si and SiO₂, and missed our mark. Three of those, all by halogens or their atoms, had a stage for which no path to a stable product was found, and the other five were off by 0.8 eV on average (about 80%). RPBE has no dispersion term, so can put a state that dispersion binds, as it does a large adsorbed molecule, far too high. The methods' agreement is therefore also counted without it. A value “on a cluster” is a hybrid's on the slab, corrected to the named method on a cluster that is cut from it, and so isn't independent of that hybrid's."}], "members": [{"member": "0, (*Ge)₂(*GeCl)GeCl, bond to *Ge (a back bond)", "r²SCAN+rVV10": 0.32, "HSE06-D3(BJ)": 0.42, "rev-vdW-DF2": 0.36, "RPBE": 1.07, "ωB97M-V": 0.31}, {"member": "0, (*Ge)₂(*GeCl)GeCl, bond to *GeCl (a dimer bond)", "note": "It's to the lowest product found. The path's own is +0.10 eV in r²SCAN+rVV10. ", "r²SCAN+rVV10": -0.19, "HSE06-D3(BJ)": -0.16, "rev-vdW-DF2": -0.05, "RPBE": 0.8, "ωB97M-V on a cluster": -0.26}, {"member": "1, (*Ge)₂GeCl₂, bond to *Ge (a back bond)", "note": "Its own record lists a doubt. Its layer is crowded, and the value includes that strain or its relief.", "r²SCAN+rVV10": -0.58, "HSE06-D3(BJ)": -0.51, "rev-vdW-DF2": -0.38, "RPBE": 0.13, "ωB97M-V on a cluster": -0.6}, {"member": "2, (*Ge)GeCl₃, bond to *Ge (a back bond)", "note": "Its own record lists a doubt. Earlier steps left its group in a pit, and the value includes the relief of any strain there. Its layer is crowded, and the value includes that strain or its relief.", "r²SCAN+rVV10": -1.44, "HSE06-D3(BJ)": -1.31, "rev-vdW-DF2": -1.23, "RPBE": -2.79, "ωB97M-V on a cluster": -1.47}], "agreement": {"margin": 0.03, "all methods but RPBE and ωB97M-V on a cluster": {"on_each_member's_sign": {"agree": 4, "disagree": 0}, "on_each_pair's_order": {"agree": 6, "disagree": 0}}, "all methods": {"on_each_member's_sign": {"agree": 2, "disagree": 2}, "on_each_pair's_order": {"agree": 6, "disagree": 0}}, "HSE06-D3(BJ) against r²SCAN+rVV10": {"on_each_member's_sign": {"agree": 4, "disagree": 0}, "on_each_pair's_order": {"agree": 6, "disagree": 0}, "mean_difference": 0.0825, "mean_absolute_difference_as_percent_of_the_mean_size": 13.0, "mean_absolute_difference_in_changes_between_members_as_percent_of_their_mean_size": 5.8}, "rev-vdW-DF2 against r²SCAN+rVV10": {"on_each_member's_sign": {"agree": 4, "disagree": 0}, "on_each_pair's_order": {"agree": 6, "disagree": 0}, "mean_difference": 0.147, "mean_absolute_difference_as_percent_of_the_mean_size": 23.3, "mean_absolute_difference_in_changes_between_members_as_percent_of_their_mean_size": 10.1}, "RPBE against r²SCAN+rVV10": {"on_each_member's_sign": {"agree": 2, "disagree": 2}, "on_each_pair's_order": {"agree": 6, "disagree": 0}, "mean_difference": 0.275, "mean_absolute_difference_as_percent_of_the_mean_size": 150.2, "mean_absolute_difference_in_changes_between_members_as_percent_of_their_mean_size": 124.5}, "ωB97M-V on a cluster against r²SCAN+rVV10": {"on_each_member's_sign": {"agree": 3, "disagree": 0}, "on_each_pair's_order": {"agree": 3, "disagree": 0}, "mean_difference": -0.04, "mean_absolute_difference_as_percent_of_the_mean_size": 5.4, "mean_absolute_difference_in_changes_between_members_as_percent_of_their_mean_size": 4.0}}}]}